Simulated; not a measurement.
{"material": "amorphous SiO₂/largely crystalline HfO₂ with an oxide layer of V, at 10.9×10¹⁴ cations/cm²", "family": "thinner and thicker dipole layers between amorphous silica and largely crystalline hafnia", "design": {"dopant": "V", "codopant": null, "share": 50, "cations": 12}, "added_cations_1e14_per_cm2": {"V": 10.88}, "method": "Learned potentials made this structure. NEP89 quenched the two films, and PET-MAD relaxed them, and then, with every mass set to 25 u, melted the middle of the stack at 5000 K, held it at 3200 K for 4.5 ps, cooled it to 1400 K in 9 ps and then to 100 K, and relaxed it. r²SCAN at 500 eV (PAW, Γ point, dipole correction) then relaxed it for up to 12 steps, towards 0.12 eV/Å. Atoms tagged 0 stayed where the potentials put them, and those tagged 2 moved as one body. The undoped stacks' and crystalline oxides' values were calculated beforehand in the DFT code, with the same PAW files. A threshold shift is the vacuum step of a blank, which is the same stack with a layer of HfO₂, less this stack's. Each film's order is measured by the strongest Bragg peak of its outermost 12 cations, which is 1 in a perfect crystal. With only that many atoms, even a glass has a sizeable peak by chance. They are mostly atoms that are held during the melt, so either film can be less ordered nearer the layer. A cell counts only if a chain of bonds to oxygen joins the silica to the hafnia. By our own rule, a bond is within 1.25 times the sum of two covalent radii, or 3.1 Å for Ag, Cd, Hg, Tl, Pb, Bi and Po. This test wasn't applied to the blank's cells, or to those of the check against measurements. The blank's layer has as many cations as this one. What HSE06 adds to the blank is taken from a blank with eight.", "check_against_measurements": "At this dose the method failed its check. With La, Al and Y, mean shifts from the blank were 0.37 V off, where predicting no shift gives 0.29, though the three came out in the measured order. From the stack with no layer, which wasn't the check's zero, they were 0.20 V off. The measured values were interpolated or scaled from other doses, and the other elements and quantities are unchecked at this one. No measured shift was compared for V.", "limits": "There is no silicon channel, gate metal or fixed charge, and the layer was put at the interface by hand. The potentials have no explicit long-range electrostatics. PET-MAD's energies favour large dipoles more than r²SCAN's do, so it probably exaggerates differences between layers. The slab's free faces can set its gap. The melt's height is fixed by an assumed volume for each oxide, which the added thickness mostly repeats.", "zero_of_the_shifts": "The blank only adds HfO₂ to HfO₂, which should shift nothing, yet its vacuum step lies 0.41 ± 0.05 V from that of the stack with no layer, for an unknown cause. So the zero of these shifts is unsure by about that much, and those from the blank were mostly more negative than the measured ones.", "threshold_shift_of_all_cells_V": {"mean": -0.652, "standard_error": 0.079, "cells": 111, "mean_from_the_stack_with_no_layer": -0.259}, "r2SCAN": {"vacuum_step_hafnia_less_silica_eV": -0.607, "slab_gap_eV": 1.629, "highest_filled_state_shares": {"O": 0.95, "Si": 0.0, "Hf": 0.05, "V": 0.0}, "lowest_empty_state_shares": {"O": 0.26, "Si": 0.0, "Hf": 0.01, "V": 0.73}, "threshold_shift_V": -1.197, "largest_force_left_eV_per_angstrom": 0.716, "dopants": {"V": {"effective_coordination_number": 4.01, "oxygen_bond_angstrom": 1.727, "share_of_its_oxygens_on_Si": 0.09, "share_of_its_oxygens_on_Hf": 0.66}}, "strongest_Bragg_peak_of_the_outermost": {"Hf": 1.0, "Si": 0.58}, "fewest_bonds_to_cut_to_part_the_films": 4, "Si_O_Si_bridges": 46, "oxygens_on_one_Si": 4, "O_O_bonds": 0}, "structure_from_the_learned_potentials": {"cell_angstrom": [10.5, 10.5, 32.0], "elements": "O O Si O O O O Si O O O Si O O O Si O Si Si O O O O O O O Si O Si Si O O O Si O O Si O Si O Si O O O O Si O O Si O Si O O O O Si O O Si O O Si Si O O Si Si O Si Si O O O O Hf O O O O O O O O O Hf Hf O Hf Hf O O Hf O Hf O O O Hf O Hf Hf O O O O O O Hf Hf O O O Hf Hf O O Hf O Hf O O Hf O O O Hf O O O O Hf Hf O Hf O O O Hf O O O O Hf Hf O O O O O V V V V O O O O V O O O O O O O O V O O O O O V V O O V O O V O V V O O O", "tags": "100010011000011001001011001001101010111110011001111100111000010011110011221211122212221211122112112121212221221112121211222212211112221121112121111111111111111111111111111111111111111111", "positions_angstrom": [[6.44, 8.955, 10.13], [10.329, 9.98, 5.671], [3.38, 1.358, 6.374], [6.757, 5.049, 8.568], [0.669, 9.446, 10.227], [6.169, 8.656, 5.87], [4.841, 9.188, 8.053], [3.648, 9.247, 12.004], [4.554, 2.884, 13.091], [3.032, 5.545, 5.445], [8.821, 7.913, 5.746], [7.364, 7.682, 6.414], [7.902, 3.769, 6.599], [8.568, 7.288, 10.375], [3.554, 1.935, 10.75], [0.332, 0.782, 6.489], [10.494, 8.426, 7.779], [4.337, 2.025, 9.336], [10.331, 9.633, 8.868], [9.469, 2.91, 8.595], [10.384, 3.197, 13.094], [4.723, 3.605, 9.195], [5.486, 5.953, 10.739], [5.504, 0.873, 9.458], [10.488, 4.592, 6.89], [1.016, 7.548, 5.48], [10.233, 3.452, 9.903], [3.54, 8.05, 6.108], [9.413, 3.357, 7.034], [5.676, 6.732, 12.201], [9.667, 5.911, 12.582], [0.295, 0.471, 8.092], [0.604, 2.355, 10.71], [10.304, 8.426, 6.149], [4.645, 8.0, 12.392], [1.853, 0.997, 6.053], [0.547, 9.444, 11.853], [7.245, 7.124, 12.512], [3.628, 1.74, 12.357], [5.174, 5.639, 13.339], [0.655, 2.003, 12.302], [9.912, 2.078, 6.167], [6.963, 6.157, 6.11], [6.516, 3.609, 10.985], [0.76, 4.624, 9.369], [3.625, 4.202, 6.212], [1.872, 6.428, 7.611], [2.063, 8.994, 12.328], [7.816, 8.411, 9.465], [3.872, 9.471, 10.412], [5.865, 4.593, 9.869], [0.171, 0.439, 12.431], [3.558, 1.579, 7.981], [3.666, 2.724, 5.522], [1.532, 8.366, 17.247], [5.178, 9.77, 9.508], [4.064, 0.191, 12.699], [4.324, 0.111, 5.907], [2.386, 6.914, 6.127], [5.187, 4.408, 6.579], [7.48, 7.823, 8.013], [8.829, 7.187, 11.998], [4.714, 9.126, 6.451], [2.556, 3.998, 7.435], [9.858, 8.43, 12.31], [9.54, 4.554, 13.505], [7.819, 3.276, 11.865], [2.146, 2.028, 12.897], [6.7, 4.818, 6.956], [1.29, 4.928, 7.847], [9.018, 3.832, 10.898], [8.768, 9.71, 9.285], [6.371, 5.765, 26.49], [1.121, 8.519, 24.73], [1.132, 5.747, 22.315], [1.112, 5.791, 24.538], [6.266, 9.292, 19.197], [9.804, 6.337, 17.572], [5.83, 1.335, 19.982], [4.625, 8.521, 24.718], [4.623, 0.546, 24.533], [6.371, 0.515, 26.486], [0.514, 5.98, 20.412], [2.868, 5.766, 26.484], [9.874, 9.639, 25.027], [8.119, 1.802, 26.123], [2.964, 4.854, 22.916], [8.12, 7.051, 26.12], [1.082, 0.623, 22.384], [9.837, 1.904, 22.86], [2.144, 5.755, 17.843], [4.621, 1.804, 26.117], [4.62, 3.269, 24.727], [4.543, 0.958, 22.452], [6.408, 4.583, 22.849], [9.871, 8.204, 26.555], [7.684, 4.781, 16.506], [8.082, 0.793, 22.451], [6.369, 8.206, 26.542], [4.774, 5.784, 22.311], [4.62, 7.056, 26.111], [0.354, 1.505, 20.566], [6.368, 2.956, 26.551], [9.912, 9.786, 22.715], [1.117, 3.267, 24.727], [9.868, 5.762, 26.49], [8.127, 8.516, 24.73], [0.727, 7.02, 18.795], [9.866, 4.386, 25.02], [9.867, 2.954, 26.548], [4.61, 7.409, 20.847], [4.535, 2.991, 21.499], [9.782, 3.194, 21.333], [2.867, 4.387, 25.02], [6.312, 7.135, 22.694], [2.874, 8.205, 26.541], [1.544, 0.85, 19.094], [9.874, 0.513, 26.499], [6.516, 3.314, 20.907], [9.864, 7.222, 22.465], [2.868, 2.955, 26.547], [2.874, 9.638, 25.016], [8.126, 0.54, 24.542], [4.622, 5.791, 24.534], [6.123, 6.065, 18.157], [1.119, 1.802, 26.119], [2.875, 0.514, 26.484], [6.388, 1.898, 22.583], [4.466, 9.822, 21.172], [6.36, 9.904, 22.906], [4.236, 6.212, 19.142], [6.371, 4.387, 25.021], [8.117, 3.262, 24.727], [1.118, 7.053, 26.119], [3.1, 10.279, 18.299], [8.193, 2.055, 20.845], [8.118, 5.79, 24.538], [8.078, 5.946, 22.388], [5.469, 0.718, 17.252], [2.784, 9.924, 22.944], [1.116, 0.544, 24.538], [8.234, 4.544, 20.952], [6.377, 9.638, 25.016], [6.269, 8.665, 21.299], [7.991, 7.416, 20.888], [0.258, 0.75, 17.598], [6.652, 3.517, 18.683], [4.165, 7.709, 17.687], [2.673, 1.883, 22.34], [4.718, 0.587, 15.682], [4.607, 4.252, 14.243], [9.183, 0.452, 16.918], [2.784, 4.464, 16.875], [1.212, 3.793, 21.482], [8.07, 9.798, 21.067], [2.725, 2.419, 19.586], [3.737, 9.597, 15.688], [9.369, 8.509, 21.325], [3.731, 1.817, 15.521], [2.455, 7.447, 22.275], [2.535, 7.769, 19.711], [5.611, 3.981, 15.506], [9.076, 9.409, 16.637], [5.578, 5.183, 20.521], [1.815, 9.998, 20.688], [7.837, 1.727, 12.359], [2.989, 8.655, 21.179], [1.938, 3.149, 17.093], [9.838, 3.65, 17.636], [4.313, 4.418, 17.753], [8.728, 1.289, 15.357], [6.059, 0.845, 14.561], [7.718, 0.839, 13.954], [6.234, 4.554, 17.472], [7.968, 4.13, 13.256], [9.839, 4.693, 22.89], [3.099, 8.942, 17.235], [3.141, 4.988, 20.383], [10.277, 8.558, 19.928], [6.388, 0.382, 18.727], [3.141, 4.705, 15.071], [9.401, 4.889, 16.728], [2.878, 3.371, 20.975], [9.973, 4.88, 15.02], [8.014, 0.804, 18.219], [8.004, 9.834, 13.655]]}, "structure_after_r2SCAN": {"cell_angstrom": [10.5, 10.5, 32.0], "elements": "O O Si O O O O Si O O O Si O O O Si O Si Si O O O O O O O Si O Si Si O O O Si O O Si O Si O Si O O O O Si O O Si O Si O O O O Si O O Si O O Si Si O O Si Si O Si Si O O O O Hf O O O O O O O O O Hf Hf O Hf Hf O O Hf O Hf O O O Hf O Hf Hf O O O O O O Hf Hf O O O Hf Hf O O Hf O Hf O O Hf O O O Hf O O O O Hf Hf O Hf O O O Hf O O O O Hf Hf O O O O O V V V V O O O O V O O O O O O O O V O O O O O V V O O V O O V O V V O O O", "tags": "100010011000011001001011001001101010111110011001111100111000010011110011221211122212221211122112112121212221221112121211222212211112221121112121111111111111111111111111111111111111111111", "positions_angstrom": [[6.43, 8.947, 10.128], [10.329, 9.98, 5.671], [3.38, 1.358, 6.374], [6.757, 5.049, 8.568], [0.665, 9.401, 10.22], [6.169, 8.656, 5.87], [4.841, 9.188, 8.053], [3.619, 9.244, 11.96], [4.473, 2.922, 12.768], [3.032, 5.545, 5.445], [8.821, 7.913, 5.746], [7.364, 7.682, 6.414], [7.902, 3.769, 6.599], [8.555, 7.277, 10.383], [3.394, 1.889, 10.612], [0.332, 0.782, 6.489], [10.494, 8.426, 7.779], [4.329, 2.026, 9.312], [10.331, 9.633, 8.868], [9.469, 2.91, 8.595], [10.357, 3.148, 13.048], [4.723, 3.605, 9.195], [5.407, 6.035, 10.624], [5.491, 0.876, 9.492], [10.488, 4.592, 6.89], [1.016, 7.548, 5.48], [10.232, 3.474, 9.885], [3.54, 8.05, 6.108], [9.413, 3.357, 7.034], [5.63, 6.759, 12.102], [9.614, 5.884, 12.669], [0.295, 0.471, 8.092], [0.518, 2.311, 10.672], [10.304, 8.426, 6.149], [4.643, 8.036, 12.36], [1.853, 0.997, 6.053], [0.52, 9.393, 11.842], [7.201, 7.024, 12.476], [3.523, 1.717, 12.203], [5.034, 5.637, 13.161], [0.575, 1.938, 12.252], [9.912, 2.078, 6.167], [6.963, 6.157, 6.11], [6.515, 3.752, 10.991], [0.788, 4.621, 9.372], [3.625, 4.202, 6.212], [1.872, 6.428, 7.611], [2.048, 8.991, 12.317], [7.814, 8.407, 9.469], [3.84, 9.444, 10.368], [5.83, 4.644, 9.84], [0.091, 0.381, 12.388], [3.558, 1.579, 7.981], [3.666, 2.724, 5.522], [1.402, 8.341, 16.441], [5.17, 9.766, 9.508], [4.052, 0.217, 12.582], [4.324, 0.111, 5.907], [2.386, 6.914, 6.127], [5.187, 4.408, 6.579], [7.48, 7.823, 8.013], [8.799, 7.143, 12.01], [4.714, 9.126, 6.451], [2.556, 3.998, 7.435], [9.858, 8.364, 12.321], [9.528, 4.479, 13.53], [7.846, 3.332, 11.77], [2.073, 1.955, 12.811], [6.7, 4.818, 6.956], [1.29, 4.928, 7.847], [9.039, 3.966, 10.853], [8.768, 9.704, 9.29], [6.302, 6.061, 25.781], [1.051, 8.815, 24.021], [1.068, 5.975, 21.636], [1.043, 6.087, 23.83], [6.146, 9.434, 18.568], [9.455, 6.484, 17.19], [5.751, 1.394, 19.614], [4.555, 8.816, 24.009], [4.554, 0.841, 23.824], [6.302, 0.81, 25.777], [0.346, 6.133, 19.742], [2.799, 6.062, 25.775], [9.804, 9.934, 24.318], [8.05, 2.098, 25.414], [2.899, 5.101, 22.24], [8.05, 7.346, 25.411], [1.032, 0.969, 21.614], [9.859, 2.212, 21.983], [1.546, 5.617, 17.094], [4.551, 2.099, 25.408], [4.55, 3.565, 24.019], [4.636, 1.281, 21.744], [6.36, 4.917, 22.167], [9.801, 8.499, 25.846], [7.759, 4.518, 16.301], [8.124, 1.151, 21.737], [6.299, 8.502, 25.833], [4.682, 6.096, 21.672], [4.551, 7.351, 25.403], [0.341, 1.785, 19.714], [6.299, 3.252, 25.842], [9.864, 10.099, 21.995], [1.047, 3.562, 24.018], [9.798, 6.057, 25.781], [8.057, 8.811, 24.021], [0.625, 7.286, 18.219], [9.796, 4.681, 24.311], [9.798, 3.25, 25.839], [4.474, 7.715, 20.249], [4.538, 3.367, 20.949], [9.751, 3.581, 20.31], [2.798, 4.683, 24.311], [6.232, 7.444, 22.061], [2.805, 8.501, 25.832], [1.54, 1.264, 18.236], [9.805, 0.809, 25.79], [6.489, 3.645, 20.344], [9.804, 7.54, 21.786], [2.799, 3.251, 25.838], [2.804, 9.934, 24.307], [8.057, 0.836, 23.833], [4.552, 6.086, 23.826], [6.014, 6.104, 17.412], [1.05, 2.098, 25.41], [2.806, 0.81, 25.775], [6.435, 2.257, 21.992], [4.35, 10.066, 20.543], [6.254, 10.258, 22.209], [4.211, 6.466, 18.608], [6.301, 4.683, 24.313], [8.048, 3.558, 24.018], [1.048, 7.348, 25.41], [2.915, 10.392, 17.552], [8.134, 2.399, 20.115], [8.049, 6.086, 23.829], [8.029, 6.245, 21.702], [5.312, 0.868, 16.822], [2.616, 10.09, 22.206], [1.047, 0.84, 23.829], [8.13, 4.9, 20.215], [6.308, 9.934, 24.308], [6.188, 8.938, 20.693], [7.906, 7.733, 20.247], [0.145, 0.654, 16.939], [6.256, 3.533, 18.212], [4.047, 7.719, 16.972], [2.699, 2.106, 21.702], [4.622, 0.643, 15.235], [4.454, 4.222, 13.948], [9.056, 0.277, 16.434], [2.488, 4.365, 16.488], [1.179, 3.978, 20.866], [7.991, 10.107, 20.395], [2.867, 2.635, 19.079], [3.719, 9.629, 15.115], [9.304, 8.817, 20.68], [3.614, 1.861, 15.048], [2.31, 7.678, 21.535], [2.425, 7.955, 18.945], [5.512, 3.93, 15.188], [8.883, 9.204, 16.371], [5.543, 5.542, 19.88], [1.772, 10.295, 19.917], [7.872, 1.729, 12.001], [2.863, 9.004, 20.553], [1.803, 2.879, 16.844], [9.833, 3.948, 17.996], [4.001, 4.636, 17.262], [8.729, 0.987, 14.804], [6.032, 0.982, 14.205], [7.602, 0.732, 13.483], [6.102, 4.545, 16.917], [7.974, 4.022, 13.248], [9.755, 4.994, 22.142], [2.946, 8.961, 16.613], [3.039, 5.303, 19.765], [10.196, 8.813, 19.264], [6.298, 0.55, 18.247], [2.951, 4.584, 14.694], [9.384, 4.899, 16.72], [2.863, 3.633, 20.413], [10.048, 4.7, 15.043], [7.909, 0.928, 17.642], [7.644, 9.732, 13.046]]}, "notes_on_the_results": {"note": "This is one small cell. Its step scatters from cell to cell by 0.6 to 1.2 V, depending on the layer, so only the mean of many is a prediction. A state's shares are as the DFT code divides it among the atoms, and another division would give other shares. In 27 of the 111 cells in the mean, cutting 3 bonds or fewer would part the two films. The other 84 have a mean shift of −0.61 ± 0.08 V."}, "run_times": ["melt and quench of 2 cells with the learned potential PET-MAD, 64 runs (186 atoms): 2,496 to 8,073 s each on 4 vCPUs (AMD EPYC, Intel Xeon).", "r²SCAN relaxation, 127 runs (186 atoms): 136 to 1,476 s each on 16 vCPUs (AMD EPYC, Intel Xeon).", "HSE06 single point, 4 runs (186 atoms): 783 to 1,793 s each on 16 vCPUs (AMD EPYC, Intel Xeon)."]}